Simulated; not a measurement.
{"formula": "ScF3", "space_group": "R-3c", "property": "relaxed structure and formation energy", "method": {"name": "r²SCAN", "program": "dft", "known_error": "On oxides and halides in our tests, it missed measured formation enthalpies by 0.07 eV per atom and volumes by 1% on average. Its competing phases and elements may have used any of our builds. Put on one zero, their energies agreed within 0.13 meV per atom in nine of ten, but about one magnetic run in fifty ended in another state."}, "notes": ["A learned potential took the relaxation's first steps, and DFT finished it. No distortion of lower symmetry was looked for, except any that an order of spins or orbitals brings, so the crystal may be unstable against one.", "The hull is built from a list of measured and predicted phases of these elements, in the same method. Most of those were relaxed by a learned potential and then loosely by DFT, which in a few left the potential's cell as it was.", "In our tests the cohesive energies of 22 transition metals missed by 0.4 eV per atom on average, and a compound carries its elements' errors in proportion.", "The formation energy is relative to hcp Sc (ferromagnetic in r²SCAN, unlike the real metal; the moments lower that metal by about 40 meV per Sc atom) and F₂ molecules.", "The gap of a halide in r²SCAN is typically 25 to 35% too narrow, by our tests."], "values": {"formation_energy_eV_per_atom": -4.256, "energy_above_hull_meV_per_atom": 0, "cohesive_energy_eV_per_atom": 5.92, "band_gap_eV": 7.08, "gap_is_direct": true, "least_direct_gap_eV": 7.08, "density_g_per_cm3": 2.66, "volume_Å3_per_atom": 15.93, "magnetic_order": "none", "dimensions_of_bonding": 3, "is_polar": false, "nearest_neighbours_Å": {"Sc–F": 2.02}, "neighbours": {"Sc": "6 F at 2.02 Å [ScF₆ octahedron]", "F": "2 Sc at 2.02 Å (164° apart)"}, "shortest_distances_of_other_pairs_Å": {"Sc–Sc": 3.99}, "lowest_mixture_of_other_formulas": [{"formula": "F2", "space_group": "C2/c", "share_of_atoms": 0.75, "formation_energy_eV_per_atom": -0.048, "structure_is_from": "the Materials Project"}, {"formula": "Sc", "share_of_atoms": 0.25}], "energy_above_that_mixture_meV_per_atom": -4220}, "measured": ["Measured on ScF3 (Pm-3m): cohesive energy 5.86 eV per atom (heats of formation).", "Measured: density 2.62 g/cm³.", "Measured on ScF3 (Pm-3m): formation enthalpy -1629.2 kJ/mol, or -4.2214 eV/atom (298 K).", "Measured on ScF3 (ReO3 type, Pm-3m): formation enthalpy -1585.3 kJ/mol, or -4.1076 eV/atom (298 K).", "Measured on ScF3 (Pm-3m): volume 16.15 Å³/atom (300 K, diffraction)."], "structure": {"cell": {"a": 5.622, "c": 13.968}, "sites": [["Sc", "6b", 0, 0, 0], ["F", "18e", 0.4516, 0, 0.25]], "relaxed_in": "r²SCAN", "before_relaxation": {"source": "a calculated one from the Materials Project", "space_group": "R-3c", "cell": {"a": 5.703, "c": 13.96}, "sites": [["Sc", "6b", 0, 0, 0], ["F", "18e", 0.4766, 0, 0.25]]}}, "notes_on_the_results": {"notes": ["Through its 6 F, Sc shares corners with 6 Sc (Sc–F–Sc 164°).", "Another structure of this formula, a measured one (COD 4127282) in space group Pm-3m, is level with the crystal, and its volume is about 3% larger.", "No moments survive from a start with parallel spins.", "The band gap is direct, at Γ."]}, "run_times": {"relaxation_and_ground_state": ["The learned potential PET-MAD, first guess at the structure, which DFT may not use (8 atoms): 13 s on 4 vCPUs (AMD EPYC).", "r²SCAN single point, 2 runs (8 atoms): 6 s (7×7×7 k-mesh) and 7 s (4×4×4 k-mesh, spin-polarised) on 4 vCPUs (AMD EPYC).", "r²SCAN relaxation (8 atoms, 4×4×4 k-mesh, 12 steps): 11 s on 4 vCPUs (AMD EPYC).", "r²SCAN single point with band energies, 2 runs (8 atoms, 4×4×4 k-mesh): 6 s (bands at 10 k-points) and 7 s (bands at 60 k-points) on 4 vCPUs (AMD EPYC).", "Together these used 3.3 vCPU-minutes."]}}